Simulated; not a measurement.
{"formula": "SrHCl", "space_group": "P4/nmm", "property": "electric field gradients and quadrupole couplings", "method": {"name": "r²SCAN", "program": "dft", "known_error": "In our tests on 74 crystals, 83 quadrupole couplings of various elements lay typically 10% from the measured ones, and within 25% four times in five, though small ones can be far off."}, "notes": ["The gradients are for atoms at rest. Vzz is the tensor's principal value of largest size. A coupling is the size of eQVzz/h, for the isotope's tabulated quadrupole moment Q (Stone, IAEA, INDC(NDS)-0833, 2021).", "Our tests had no ²H.", "The remaining notes are on the crystal's structure and ground state.", "The gap in r²SCAN is typically 20 to 30% too narrow, by our tests."], "structure": {"origin_choice": 2, "cell": {"a": 4.103, "c": 6.979}, "sites": [["Sr", "2c", 0.25, 0.25, 0.202], ["H", "2a", 0.75, 0.25, 0], ["Cl", "2c", 0.25, 0.25, 0.6489]], "relaxed_in": "r²SCAN", "starting_structure": "a measured one from the Crystallography Open Database"}, "values": {"sites": {"Sr": {"Vzz_1e21_V_per_m2": 0.74, "asymmetry": 0.0, "isotope": "87Sr", "quadrupole_coupling_size_MHz": 5.48, "highest_NQR_line_MHz": 0.913}, "H": {"Vzz_1e21_V_per_m2": 0.008, "asymmetry": 0.0, "isotope": "2H", "quadrupole_coupling_size_MHz": 0.0005, "highest_NQR_line_MHz": 0.0004}, "Cl": {"Vzz_1e21_V_per_m2": -1.22, "asymmetry": 0.0, "Vzz_axis": "along c (towards a neighbouring Sr)", "isotope": "35Cl", "quadrupole_coupling_size_MHz": 2.41, "highest_NQR_line_MHz": 1.2}}}, "ground_state": {"method": "r²SCAN", "program": "dft", "energy_above_hull_meV_per_atom": 0, "magnetic_order": "none"}, "notes_on_the_results": {"notes": ["By Löwdin's projections, Cl's p orbital along the axis of Vzz holds 1.83 electrons, and the two across it 1.81 each on average. These counts move charge from anions to cations, so they compare only between sites with like neighbours, and to about 0.03 electron. In our tests an imbalance of under 0.2 electron followed the gradient poorly."]}, "run_times": {"this_property": ["r²SCAN single point with electric field gradients (6 atoms, 384 k-points): 9 s on 4 vCPUs (Intel Xeon).", "r²SCAN single point (6 atoms, 384 k-points): 13 s on 4 vCPUs (Intel Xeon).", "Together these used 88 vCPU-seconds."]}}